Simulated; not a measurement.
{"formula": "ScRhIrZn", "space_group": "F-43m", "property": "relaxed structure and formation energy", "method": {"name": "r²SCAN", "program": "our DFT code", "known_error": "On alloys and other crystals with few anions or none in our tests, it missed measured formation enthalpies by 0.05 eV per atom and volumes by 1.5% on average. Its competing phases and elements may have used any of our builds. Put on one zero, their energies agreed within 0.13 meV per atom in nine of ten, but about one magnetic run in fifty ended in another state."}, "notes": ["A learned potential took the relaxation's first steps, and DFT finished it. No distortion of lower symmetry was looked for, except any that an order of spins or orbitals brings, so the crystal may be unstable against one.", "The values with spin–orbit coupling rest on a further run, with no atom moved. All the others leave it out. In our tests on six compounds, our DFT code and VASP differed by 0.01 eV per atom on average in the coupling's effect on the formation energy.", "The hull is built from a list of measured and predicted phases of these elements, in the same method. Most of those were relaxed by a learned potential and then loosely by DFT, which in a few left the potential's cell as it was.", "In our tests the cohesive energies of 22 transition metals missed by 0.4 eV per atom on average, and a compound carries its elements' errors in proportion.", "The states at the Fermi level are averaged over about 0.1 eV.", "The formation energy is relative to hcp Sc (ferromagnetic in r²SCAN, unlike the real metal; the moments lower that metal by about 40 meV per Sc atom), fcc Rh, fcc Ir and hcp Zn.", "Our list of phases has no other structure of this formula, so none was compared."], "structure": {"cell": {"a": 6.203}, "sites": [["Sc", "4a", 0, 0, 0], ["Rh", "4c", 0.25, 0.25, 0.25], ["Ir", "4d", 0.75, 0.75, 0.75], ["Zn", "4b", 0.5, 0.5, 0.5]], "relaxed_in": "r²SCAN", "before_relaxation": {"source": "a calculated one from the Alexandria database", "space_group": "F-43m", "cell": {"a": 6.258}, "sites": [["Sc", "4a", 0, 0, 0], ["Rh", "4c", 0.25, 0.25, 0.25], ["Ir", "4d", 0.75, 0.75, 0.75], ["Zn", "4b", 0.5, 0.5, 0.5]]}}, "values": {"formation_energy_eV_per_atom": -0.743, "energy_above_hull_meV_per_atom": 47, "cohesive_energy_eV_per_atom": 5.26, "band_gap_eV": 0.0, "states_at_fermi_level_per_eV_per_atom": 0.45, "unenhanced_sommerfeld_coefficient_mJ_per_K2_per_mol_of_atoms": 1.05, "density_g_per_cm3": 11.28, "volume_Å3_per_atom": 14.92, "magnetic_order": "none", "formation_energy_with_spin_orbit_eV_per_atom": -0.728, "band_gap_with_spin_orbit_eV": 0.0, "states_at_fermi_level_with_spin_orbit_per_eV_per_atom": 0.46, "dimensions_of_bonding": 3, "is_polar": false, "nearest_neighbours_Å": {"Rh–Zn": 2.69, "Sc–Ir": 2.69, "Sc–Rh": 2.69}, "neighbours": {"Sc": "4 Rh at 2.69 Å, 4 Ir at 2.69 Å and 6 Zn at 3.10 Å", "Rh": "4 Zn at 2.69 Å, 4 Sc at 2.69 Å and 6 Ir at 3.10 Å", "Ir": "4 Sc at 2.69 Å, 4 Zn at 2.69 Å and 6 Rh at 3.10 Å", "Zn": "4 Rh at 2.69 Å, 4 Ir at 2.69 Å and 6 Sc at 3.10 Å"}, "lowest_mixture_of_other_formulas": [{"formula": "ScIr", "space_group": "Pm-3m", "share_of_atoms": 0.333, "formation_energy_eV_per_atom": -1.122, "structure_is_from": "the Materials Project"}, {"formula": "Rh3Zn4", "space_group": "R-3", "share_of_atoms": 0.292, "formation_energy_eV_per_atom": -0.451, "structure_is_from": "Alexandria"}, {"formula": "ScRh3Zn2", "space_group": "P-3m1", "share_of_atoms": 0.25, "formation_energy_eV_per_atom": -0.716, "structure_is_from": "OQMD"}, {"formula": "ScIr2", "space_group": "P6_3/mmc", "share_of_atoms": 0.125, "formation_energy_eV_per_atom": -0.848, "structure_is_from": "OQMD"}], "energy_above_that_mixture_meV_per_atom": 47}, "notes_on_the_results": {"notes": ["The ScIr₂ in the mixture lies 37 meV per atom below a measured form, which is in space group Fd-3m (COD 2310175).", "No lower state came from starting with parallel or opposed spins."]}, "run_times": {"relaxation_and_ground_state": ["The learned potential PET-MAD, first guess at the structure, which DFT may not use (4 atoms): 14 s on 4 vCPUs (Intel Xeon).", "Our DFT code, r²SCAN single point, 7 runs: from 4 s (4 atoms, 6×6×6 k-mesh, spin-polarised) to 9 s (8 atoms, 256 k-points, spin-polarised, light settings) on 4 vCPUs, summing to 41 s.", "Our DFT code, r²SCAN relaxation, 2 runs (4 atoms, 4 steps): 4 s (9×9×9 k-mesh) and 16 s (15×15×15 k-mesh) on 4 vCPUs.", "Our DFT code, r²SCAN single point with band energies (4 atoms, 9×9×9 k-mesh, bands at 132 k-points): 5 s on 4 vCPUs (AMD EPYC).", "Our DFT code, r²SCAN single point with density of states (4 atoms, 13×13×13 k-mesh): 7 s on 4 vCPUs (AMD EPYC).", "Our DFT code, r²SCAN+SOC single point with density of states (4 atoms, 13×13×13 k-mesh): 15 s on 16 vCPUs (Intel Xeon).", "Together these used 9.8 vCPU-minutes."]}}